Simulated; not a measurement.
{"formula": "CaZnOS", "space_group": "P6_3mc", "property": "relaxed structure and ground state", "method": {"name": "r²SCAN+rVV10", "program": "dft", "in_general": "The crystal is relaxed with density functional theory in a plane-wave PAW code, using r²SCAN+rVV10, with spin. That is r²SCAN, a meta-GGA functional, with the nonlocal rVV10 term for dispersion forces. DFT starts from a learned potential's guess (PET-MAD or PET-OMat) where that lies near the starting structure, and from the starting structure too where the guess goes far. A few collinear magnetic orders are tried wherever a moment survives, and the relaxation keeps the starting symmetry unless such an order lowers it. All this is at 0 K, for perfectly ordered crystals, without zero-point energy, spin–orbit coupling or a Hubbard U."}, "structure": {"cell": {"a": 3.739, "c": 11.266}, "sites": [["Ca", "2b", "1/3", "2/3", 0], ["Zn", "2a", 0, 0, 0.2297], ["O", "2a", 0, 0, 0.0617], ["S", "2b", "1/3", "2/3", 0.3117]], "relaxed_in": "r²SCAN+rVV10", "starting_structure": "a calculated one from the Materials Project", "before_relaxation": {"space_group": "P6_3mc", "cell": {"a": 3.779, "c": 11.515}, "sites": [["Ca", "2b", "1/3", "2/3", 0], ["Zn", "2a", 0, 0, 0.2287], ["O", "2a", 0, 0, 0.0609], ["S", "2b", "1/3", "2/3", 0.3107]]}}, "values": {"volume_Å3_per_atom": 17.05, "density_g_per_cm3": 3.74, "formation_energy_eV_per_atom": -2.118, "cohesive_energy_eV_per_atom": 4.57, "band_gap_eV": 3.39, "least_direct_gap_eV": 3.39, "magnetic_order": "none"}, "notes_on_the_results": {"notes": ["Relaxed CaZnOS: space group P6_3mc, 8 atoms in the primitive cell, 17.05 Å³ per atom, 3.74 g/cm³", "Neighbours: Ca has 3 O at 2.27 Å and 3 S at 3.03 Å [CaO₃S₃ octahedron, angles 76 to 111°; 1 more S at 3.51 Å]. Zn has 1 O at 1.89 Å and 3 S at 2.35 Å [ZnOS₃ tetrahedron, angles 106 to 113°]. O has 1 Zn at 1.89 Å and 3 Ca at 2.27 Å. S has 3 Zn at 2.35 Å and 3 Ca at 3.03 Å. The shortest Ca–Zn distance is 3.37 Å, Ca–Ca 3.74 Å and Zn–Zn 3.74 Å.", "Formation energy: −2.118 eV per atom, from fcc Ca (space group Fm-3m), hcp Zn (space group P6_3/mmc), O₂ molecules and orthorhombic S₈ (space group Fddd).", "Magnetism: no moments survive from a start with parallel spins.", "Band gap (r²SCAN+rVV10): 3.39 eV, direct, at Γ."]}, "run_times": {"this_calculation": ["r²SCAN+rVV10 single point, 2 runs (8 atoms): 6 s (72 k-points, spin-polarised) and 13 s (400 k-points) on 4 vCPUs.", "r²SCAN+rVV10 relaxation (8 atoms, 72 k-points, 6 steps): 26 s on 4 vCPUs (AMD EPYC 7R43).", "r²SCAN+rVV10 single point with band energies, 2 runs (8 atoms, 72 k-points): 4 s (bands at 3 k-points) and 12 s (bands at 63 k-points) on 4 vCPUs (Intel Xeon 6975P-C).", "Together these used 4.1 vCPU-minutes."]}}